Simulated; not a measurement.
{"formula": "Y4AlGe4", "space_group": "C2/m", "property": "electric field gradients and quadrupole couplings", "method": {"name": "r²SCAN", "program": "dft", "known_error": "In our tests on 74 crystals, 83 quadrupole couplings of various elements lay typically 10% from the measured ones, and within 25% four times in five, though small ones can be far off."}, "notes": ["The gradients are for atoms at rest. Vzz is the tensor's principal value of largest size. A coupling is the size of eQVzz/h, for the isotope's tabulated quadrupole moment Q (Stone, IAEA, INDC(NDS)-0833, 2021). A site's number counts its element's sites in the structure's order."], "caution": "Some of these results are doubtful; see the notes after them.", "values": {"sites": {"Y1": {"Vzz_1e21_V_per_m2": 0.23, "asymmetry": 0.87}, "Y2": {"Vzz_1e21_V_per_m2": 2.08, "asymmetry": 0.47}, "Al": {"Vzz_1e21_V_per_m2": -2.24, "asymmetry": 0.33, "Vzz_axis": "at 87° to its shortest bond (to Ge)", "isotope": "27Al", "quadrupole_coupling_size_MHz": 7.95, "highest_NQR_line_MHz": 2.34}, "Ge1": {"Vzz_1e21_V_per_m2": -9.72, "asymmetry": 0.16, "isotope": "73Ge", "quadrupole_coupling_size_MHz": 46.1, "highest_NQR_line_MHz": 7.66}, "Ge2": {"Vzz_1e21_V_per_m2": 11.9, "asymmetry": 0.73, "isotope": "73Ge", "quadrupole_coupling_size_MHz": 56.6, "highest_NQR_line_MHz": 9.02}}}, "structure": {"cell": {"a": 10.648, "b": 4.174, "c": 9.499, "beta": 110.71}, "sites": [["Y", "4i", 0.1024, 0, 0.3826], ["Y", "4i", 0.2513, 0, 0.8427], ["Al", "2a", 0, 0, 0], ["Ge", "4i", 0.3787, 0, 0.3903], ["Ge", "4i", 0.4578, 0, 0.1563]], "relaxed_in": "r²SCAN", "starting_structure": "a guess, made by putting other elements into another crystal's structure, and relaxing or resizing it with learned potentials"}, "ground_state": {"method": "r²SCAN", "program": "dft", "energy_above_hull_meV_per_atom": 8, "magnetic_order": "none"}, "notes_on_the_results": {"notes": ["By Löwdin's projections, Al's p orbital along the axis of Vzz holds 0.93 electrons, and the two across it 0.64 each on average. These counts move charge from anions to cations, so they compare only between sites with like neighbours, and to about 0.03 electron. In our tests such counts followed large changes of a gradient, but not always those of about 10%.", "At Y1, Y2, Ge1 and Ge2, a coarser mesh of k-points may change the gradient by up to a quarter, or by 0.04 × 10²¹ V/m² where it is small.", "Where the asymmetry is near 1, Vzz's sign and axis say little."]}, "run_times": {"this_property": ["r²SCAN single point with electric field gradients, 2 runs (9 atoms): 15 s (960 k-points) and 25 s (2,100 k-points) on 16 vCPUs (AMD EPYC).", "r²SCAN single point (9 atoms, 480 k-points): 13 s on 16 vCPUs (AMD EPYC).", "Together these used 14 vCPU-minutes."]}}